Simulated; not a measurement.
{"material": "amorphous SiO₂/largely crystalline HfO₂ with an oxide layer of 50% Mg and 50% Ti", "family": "dipole layers between amorphous silica and largely crystalline hafnia", "design": {"dopant": "Mg", "codopant": "Ti", "share": 50}, "added_cations_1e14_per_cm2": {"Mg": 3.63, "Ti": 3.63}, "method": "Learned potentials made this structure. NEP89 quenched the two films, and PET-MAD relaxed them, and then, with every mass set to 25 u, melted the middle of the stack at 5000 K, held it at 3200 K for 4.5 ps, cooled it to 1400 K in 9 ps and then to 100 K, and relaxed it. r²SCAN at 500 eV (PAW, Γ point, dipole correction) then relaxed it for up to 12 steps, towards 0.12 eV/Å. Atoms tagged 0 stayed where the potentials put them, and those tagged 2 moved as one body. The undoped stacks' and crystalline oxides' values were calculated beforehand in the DFT code, with the same PAW files. A threshold shift is the vacuum step of a blank, which is the same stack with a layer of HfO₂, less this stack's.", "check_against_measurements": "This method missed its check: for six elements, differences between mean shifts were 0.32 V off, where 0.25 was allowed and predicting no change gives 0.44. That supports a large change's direction, and not its size. The other quantities are unchecked. Measured with Ti alone, in other stacks: about +0.25 V for 1 nm of its oxide (Maeng et al., Applied Physics Letters 96, 082905, 2010).", "limits": "There is no silicon channel, gate metal or fixed charge, and the layer was put at the interface by hand. The potentials have no explicit long-range electrostatics. PET-MAD's energies favour large dipoles more than r²SCAN's do, so it probably exaggerates differences between layers. The slab's free faces can set its gap. The melt's height is fixed by an assumed volume for each oxide, which the added thickness mostly repeats.", "note": "This is one small glass. Its step scatters from glass to glass by 0.6 to 1.2 V, depending on the layer, so only the mean of many is a prediction. A state's shares are as the DFT code divides it among the atoms, and another division would give other shares.", "zero_of_the_shifts": "The blank only adds HfO₂ to HfO₂, which should shift nothing, yet its vacuum step lies 0.26 ± 0.05 V from that of the stack with no layer, for an unknown cause. So the zero of these shifts is unsure by about that much, and those from the blank were mostly more negative than the measured ones. This layer's mean shift is negative from the blank and positive from the stack with no layer, so the calculation doesn't show which way it moves a threshold.", "threshold_shift_of_all_cells_V": {"mean": -0.203, "standard_error": 0.084, "cells": 128, "mean_from_the_stack_with_no_layer": 0.062}, "r2SCAN": {"vacuum_step_hafnia_less_silica_eV": -0.509, "slab_gap_eV": 2.824, "highest_filled_state_shares": {"O": 0.95, "Si": 0.03, "Hf": 0.01, "Ti": 0.0, "Mg": 0.02}, "lowest_empty_state_shares": {"O": 0.2, "Si": 0.0, "Hf": 0.01, "Ti": 0.78, "Mg": 0.0}, "threshold_shift_V": -1.494, "largest_force_left_eV_per_angstrom": 0.102, "dopants": {"Mg": {"effective_coordination_number": 4.37, "oxygen_bond_angstrom": 2.049, "share_of_its_oxygens_on_Si": 0.35, "share_of_its_oxygens_on_Hf": 0.71}, "Ti": {"effective_coordination_number": 4.09, "oxygen_bond_angstrom": 1.846, "share_of_its_oxygens_on_Si": 0.07, "share_of_its_oxygens_on_Hf": 0.71}}, "Si_O_Si_bridges": 44, "oxygens_on_one_Si": 8, "O_O_bonds": 0}, "structure_from_the_learned_potentials": {"cell_angstrom": [10.5, 10.5, 29.0], "elements": "O O Si O Si Si Si O O O O Si O O O O O O O Si O Si O Si O Si Si O O Si O Si O O O O O Si O O Si O Si Si O O Si O O O O Si Si O O O Si O Si O O O O O O O O Si O Si Si O Hf O O Hf O Hf O O Hf O Hf O O O O O Hf Hf O O Hf O O O O Hf O O Hf O O O O O O O Hf Hf O O O O Hf O Hf O Hf Hf O O Hf Hf Hf O O Hf O O Hf O Hf O O O O Hf O Hf O O O O O O O O Ti Ti O O O O Mg Ti O O Mg O Mg O Mg Ti", "tags": "01110001101101101001010101101101101111000100010111111011000110001001110122111111122221211221121121211211112212212122222112221121222221112211212111111111111111111111", "positions_angstrom": [[1.367, 3.552, 9.088], [1.699, 5.511, 10.873], [6.96, 4.77, 9.525], [6.531, 6.258, 18.448], [2.68, 0.043, 7.293], [1.785, 3.06, 7.592], [7.221, 2.867, 5.977], [3.254, 3.762, 18.273], [8.948, 9.203, 11.053], [1.906, 1.447, 7.525], [6.356, 9.264, 11.37], [5.024, 8.622, 11.996], [5.672, 4.278, 8.68], [2.334, 10.213, 14.242], [5.394, 7.155, 12.641], [3.459, 10.0, 8.639], [3.514, 2.227, 12.716], [0.466, 3.497, 6.667], [2.461, 7.602, 8.618], [1.968, 2.723, 13.0], [6.526, 1.433, 5.576], [3.865, 9.75, 14.662], [8.234, 2.994, 7.329], [7.595, 9.925, 10.61], [9.153, 5.465, 6.599], [6.052, 5.734, 12.364], [8.538, 9.878, 14.852], [6.089, 9.77, 6.81], [7.848, 0.981, 10.912], [7.44, 2.458, 11.251], [8.081, 5.749, 8.917], [0.049, 9.105, 10.943], [7.417, 5.39, 13.168], [5.876, 3.805, 6.19], [8.413, 8.307, 14.855], [0.381, 7.591, 11.25], [6.281, 5.532, 10.795], [2.015, 3.997, 10.476], [10.291, 7.312, 7.912], [7.688, 7.738, 7.387], [4.943, 3.433, 7.5], [10.111, 10.289, 14.482], [8.811, 6.591, 7.72], [9.366, 3.856, 6.447], [3.839, 0.305, 6.145], [3.912, 8.429, 10.798], [5.399, 0.698, 6.542], [3.635, 3.746, 10.594], [9.68, 5.293, 11.77], [5.626, 5.255, 15.528], [1.343, 1.407, 16.404], [0.583, 6.16, 11.871], [8.812, 4.576, 12.916], [5.242, 8.067, 8.6], [7.762, 3.482, 10.069], [10.038, 0.69, 18.37], [3.756, 8.474, 9.171], [8.5, 3.417, 5.057], [6.584, 8.789, 7.977], [5.854, 2.508, 11.564], [0.984, 6.289, 13.391], [1.533, 9.385, 6.996], [3.312, 3.668, 7.29], [7.314, 9.8, 9.026], [7.689, 0.489, 14.009], [0.505, 9.265, 9.389], [5.182, 1.82, 7.732], [0.918, 0.069, 13.608], [8.338, 3.018, 12.518], [4.475, 3.226, 11.881], [1.046, 8.33, 8.175], [0.756, 10.071, 12.05], [8.286, 9.466, 22.408], [4.788, 0.401, 23.936], [9.89, 3.69, 18.473], [2.384, 7.678, 16.691], [1.401, 1.306, 19.773], [4.763, 5.274, 18.738], [8.252, 9.275, 20.28], [4.721, 9.283, 20.269], [10.082, 2.305, 19.81], [10.033, 5.334, 22.127], [1.281, 4.214, 22.412], [3.036, 0.078, 22.124], [3.034, 5.325, 22.118], [2.859, 6.422, 18.38], [10.036, 0.083, 22.116], [7.42, 2.864, 15.479], [0.87, 5.189, 15.066], [6.535, 6.801, 23.509], [1.283, 0.4, 23.937], [1.334, 3.982, 16.632], [4.828, 10.464, 18.476], [1.281, 2.842, 23.887], [3.46, 8.946, 18.089], [4.016, 3.088, 15.624], [4.78, 2.843, 23.891], [8.578, 5.266, 18.82], [3.033, 2.799, 21.93], [4.825, 1.412, 19.984], [6.538, 2.547, 19.702], [8.282, 5.653, 23.943], [1.287, 8.804, 20.154], [4.877, 4.581, 12.832], [3.163, 1.225, 18.039], [1.396, 3.867, 20.284], [10.034, 8.056, 21.93], [6.534, 8.055, 21.926], [6.575, 7.789, 19.821], [10.035, 6.804, 23.515], [4.785, 5.652, 23.932], [6.402, 9.137, 18.328], [10.036, 2.807, 21.929], [9.086, 8.498, 18.016], [3.035, 6.798, 23.505], [3.035, 8.051, 21.922], [10.036, 1.55, 23.51], [6.536, 0.082, 22.119], [6.536, 1.548, 23.514], [3.019, 2.494, 19.87], [8.45, 5.473, 16.706], [8.286, 0.4, 23.936], [1.284, 9.465, 22.408], [3.035, 1.548, 23.515], [9.906, 7.978, 19.766], [4.868, 3.996, 20.263], [8.284, 8.095, 23.882], [3.15, 7.974, 19.821], [4.784, 8.093, 23.88], [8.287, 2.842, 23.884], [4.784, 4.21, 22.412], [6.536, 5.33, 22.12], [8.285, 4.217, 22.414], [9.668, 4.223, 14.243], [8.19, 1.42, 19.846], [8.069, 3.967, 20.294], [1.287, 8.094, 23.881], [4.786, 9.464, 22.408], [8.186, 0.02, 16.337], [8.144, 10.347, 18.35], [1.287, 5.652, 23.938], [4.723, 0.18, 15.665], [6.53, 2.803, 21.933], [0.88, 1.719, 13.618], [6.411, 3.848, 18.031], [2.226, 4.012, 13.916], [8.291, 6.73, 20.214], [1.3, 3.06, 11.574], [7.031, 4.377, 16.318], [2.629, 2.668, 16.75], [4.753, 6.71, 20.141], [4.554, 9.565, 13.188], [0.575, 6.804, 16.151], [6.421, 1.169, 17.961], [8.862, 2.111, 14.295], [4.049, 4.69, 14.805], [2.927, 5.82, 15.577], [3.625, 8.31, 15.339], [6.496, 1.057, 15.735], [1.154, 9.221, 17.084], [9.195, 7.423, 16.366], [10.404, 6.234, 18.928], [1.235, 4.84, 18.506], [1.284, 0.323, 17.843]]}, "structure_after_r2SCAN": {"cell_angstrom": [10.5, 10.5, 29.0], "elements": "O O Si O Si Si Si O O O O Si O O O O O O O Si O Si O Si O Si Si O O Si O Si O O O O O Si O O Si O Si Si O O Si O O O O Si Si O O O Si O Si O O O O O O O O Si O Si Si O Hf O O Hf O Hf O O Hf O Hf O O O O O Hf Hf O O Hf O O O O Hf O O Hf O O O O O O O Hf Hf O O O O Hf O Hf O Hf Hf O O Hf Hf Hf O O Hf O O Hf O Hf O O O O Hf O Hf O O O O O O O O Ti Ti O O O O Mg Ti O O Mg O Mg O Mg Ti", "tags": "01110001101101101001010101101101101111000100010111111011000110001001110122111111122221211221121121211211112212212122222112221121222221112211212111111111111111111111", "positions_angstrom": [[1.367, 3.552, 9.088], [1.589, 5.298, 11.071], [6.977, 4.728, 9.534], [6.172, 5.818, 18.531], [2.68, 0.043, 7.293], [1.785, 3.06, 7.592], [7.221, 2.867, 5.977], [2.903, 3.335, 18.355], [8.912, 9.089, 11.017], [1.906, 1.447, 7.525], [6.318, 9.16, 11.394], [4.977, 8.508, 12.021], [5.672, 4.278, 8.68], [2.287, 10.072, 14.299], [5.268, 7.003, 12.596], [3.459, 10.0, 8.639], [3.428, 2.051, 12.716], [0.466, 3.497, 6.667], [2.461, 7.602, 8.618], [1.84, 2.466, 12.966], [6.526, 1.433, 5.576], [3.738, 9.445, 14.744], [8.234, 2.994, 7.329], [7.558, 9.833, 10.63], [9.153, 5.465, 6.599], [5.937, 5.58, 12.392], [8.502, 9.577, 14.947], [6.089, 9.77, 6.81], [7.812, 0.882, 10.963], [7.346, 2.361, 11.212], [8.081, 5.749, 8.917], [0.013, 8.95, 10.928], [7.269, 5.273, 13.257], [5.876, 3.805, 6.19], [8.278, 8.013, 14.922], [0.276, 7.396, 11.147], [6.295, 5.414, 10.837], [1.927, 3.838, 10.543], [10.291, 7.312, 7.912], [7.688, 7.738, 7.387], [4.943, 3.433, 7.5], [10.098, 9.874, 14.557], [8.811, 6.591, 7.72], [9.366, 3.856, 6.447], [3.839, 0.305, 6.145], [3.882, 8.42, 10.794], [5.399, 0.698, 6.542], [3.548, 3.604, 10.604], [9.523, 5.144, 11.829], [5.36, 4.896, 15.585], [0.978, 1.083, 16.533], [0.422, 6.027, 11.943], [8.641, 4.442, 12.974], [5.242, 8.067, 8.6], [7.728, 3.385, 10.04], [9.761, 0.224, 18.535], [3.756, 8.474, 9.171], [8.5, 3.417, 5.057], [6.584, 8.789, 7.977], [5.749, 2.366, 11.469], [0.738, 6.185, 13.484], [1.533, 9.385, 6.996], [3.312, 3.668, 7.29], [7.314, 9.8, 9.026], [7.691, 0.222, 14.102], [0.505, 9.265, 9.389], [5.182, 1.82, 7.732], [0.841, -0.191, 13.669], [8.137, 2.91, 12.541], [4.38, 3.061, 11.877], [1.046, 8.33, 8.175], [0.73, 9.816, 12.1], [7.961, 8.944, 22.512], [4.463, -0.121, 24.039], [9.589, 3.206, 18.559], [2.164, 7.334, 16.751], [1.133, 0.831, 19.87], [4.428, 4.83, 18.865], [7.937, 8.78, 20.376], [4.42, 8.801, 20.356], [9.792, 1.837, 19.921], [9.708, 4.811, 22.23], [0.956, 3.692, 22.516], [2.711, -0.444, 22.227], [2.709, 4.803, 22.221], [2.563, 5.997, 18.452], [9.711, -0.439, 22.219], [7.132, 2.537, 15.554], [0.68, 4.929, 15.083], [6.21, 6.279, 23.612], [0.958, -0.122, 24.04], [1.062, 3.649, 16.618], [4.554, 10.024, 18.532], [0.956, 2.32, 23.99], [3.213, 8.487, 18.169], [3.666, 2.746, 15.633], [4.455, 2.321, 23.994], [8.276, 4.788, 18.925], [2.708, 2.277, 22.034], [4.526, 0.934, 20.05], [6.248, 2.07, 19.806], [7.957, 5.131, 24.046], [0.978, 8.305, 20.255], [4.783, 4.399, 12.833], [2.877, 0.803, 18.079], [1.074, 3.373, 20.369], [9.709, 7.534, 22.033], [6.209, 7.532, 22.029], [6.25, 7.33, 19.916], [9.71, 6.281, 23.618], [4.46, 5.13, 24.035], [6.123, 8.696, 18.421], [9.711, 2.285, 22.032], [8.83, 8.06, 18.118], [2.71, 6.276, 23.609], [2.71, 7.529, 22.025], [9.711, 1.028, 23.614], [6.211, -0.44, 22.222], [6.21, 1.026, 23.617], [2.727, 2.03, 19.958], [8.136, 5.084, 16.829], [7.961, -0.122, 24.04], [0.96, 8.943, 22.511], [2.71, 1.026, 23.618], [9.594, 7.492, 19.877], [4.531, 3.503, 20.354], [7.959, 7.573, 23.985], [2.847, 7.516, 19.915], [4.459, 7.571, 23.983], [7.962, 2.32, 23.988], [4.459, 3.688, 22.515], [6.21, 4.807, 22.224], [7.96, 3.695, 22.517], [9.455, 4.013, 14.302], [7.892, 0.94, 19.97], [7.757, 3.483, 20.386], [0.962, 7.571, 23.984], [4.461, 8.942, 22.511], [8.067, -0.339, 16.446], [7.874, 9.896, 18.458], [0.962, 5.13, 24.041], [4.612, -0.226, 15.819], [6.205, 2.281, 22.036], [0.767, 1.463, 13.622], [6.105, 3.403, 18.131], [2.018, 3.814, 13.822], [7.958, 6.249, 20.291], [1.214, 2.754, 11.505], [6.708, 4.011, 16.454], [2.319, 2.305, 16.811], [4.424, 6.229, 20.269], [4.495, 9.348, 13.283], [0.337, 6.444, 16.265], [6.173, 0.729, 18.048], [8.584, 1.961, 14.346], [3.806, 4.359, 14.834], [2.713, 5.505, 15.61], [3.348, 8.003, 15.344], [6.379, 0.662, 15.866], [0.93, 8.866, 17.13], [8.928, 7.038, 16.449], [10.093, 5.753, 19.042], [0.92, 4.386, 18.574], [0.995, -0.06, 17.937]]}, "run_times": ["melt and quench of 2 cells with the learned potential PET-MAD, 64 runs (164 atoms): 3,174 to 5,339 s each on 4 vCPUs (AMD EPYC, Intel Xeon).", "r²SCAN relaxation, 128 runs (164 atoms): 105 to 850 s each on 16 vCPUs (AMD EPYC, Intel Xeon).", "HSE06 single point, 4 runs (164 atoms): 424 to 1,184 s each on 16 vCPUs (AMD EPYC, Intel Xeon)."]}